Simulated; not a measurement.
{"material": "amorphous Nb₀.₇Ta₀.₃O₂.₅ on monolayer WS₂", "family": "amorphous insulators on monolayer channels", "design": {"channel": "WS2", "host": "Nb", "guest": "Ta", "share": 0.3, "nitrogen": 0}, "what": "one periodic stack of amorphous Nb₀.₇Ta₀.₃O₂.₅ and monolayer WS₂, with two interfaces", "formula": "Nb21Ta9W12H8O79S24", "method": "A stack is periodic, with one perfect trigonal prismatic sheet of 12 formula units between the two faces of a film of the insulator. The film was melted and quenched alone by the learned potential PET-MAD, with every mass set to 25 u, and four hydrogens on each face, which extra anions balance (two H₂O in an oxide). Restraints kept it within 21 Å, the anions apart, and each hydrogen on an anion near its face. That potential, with D3's dispersion, laid the sheet on the film and set the stack's height. Then r²SCAN+rVV10 relaxed its atoms for up to about eight steps at Γ, and r²SCAN at one other k-point lined up the sheet and the film's middle by the potentials at their atoms. The insulator's edges are medians over 6 cells of the glass alone, which PET-MAD quenched and r²SCAN relaxed. They are from PBE0 with 1/ε∞ of exact exchange, in one snapshot of PET-MAD's zero-point and 300 K vibrations. The sheet is cut from the 2H crystal, as r²SCAN+rVV10 relaxes that. Its edges are the free sheet's in HSE06, each moved as spin–orbit coupling moves r²SCAN's. The code is our DFT code, but for the crystal, the spin–orbit shifts and the glass's ε∞, which are VASP's.", "check_against_measurements": {"summary": "This method failed its check, against 20 barriers for holes by photoemission on MoS₂ and WS₂ of one or more layers. A change of insulator was 1.31 eV off (root mean square), where 0.5 was allowed and predicting no change gives 1.28. The values were 1.0 eV off, and the worst, one each of TiO₂ and ZnO, 2.5 eV. Three changes of channel on silica were 0.95 eV off, against 0.57. Six conduction edges by internal photoemission were from 0.4 eV too low to 1.4 eV too high. These figures are from before hydrogen was tethered to the anions in the melt. The channel's gap, which the barrier for electrons subtracts, is unchecked, as are the density, the permittivity and the bonds.", "properties": {}}, "caveats": ["The barriers rest on the dipoles of the film's faces, which the potential and the assumed amount of hydrogen set, and the standard errors leave that out. The potential feels no long-range field, and nothing keeps a film unpolarised. So a stack's barriers are for the film's middle, between faces whose own can differ by 2 eV. An insulator that is grown on a sheet may meet it quite differently, and its screening of the sheet's gap isn't included.", "A stack has a gap if r²SCAN gives it over 0.3 eV at its one k-point. The others are averaged in, and the mean is unsound if they are the majority.", "By our own rule, a cell is partly crystallised if its cations' strongest Bragg peak is over half a perfect crystal's. Glassy ones have 0.15 to 0.4 of it, and some lie between.", "The hybrid's gaps of these glasses can miss those of real films by about 2 eV either way. Silica's is 9.9 eV against a measured 8.9 (Afanas'ev and Stesmans, 2000).", "The quick quench leaves defects in some films, such as molecules of water, or silicon with under four anions."], "this_stack": {"electron_barrier_ev": 0.267, "hole_barrier_ev": 2.891, "r2scan_gap_at_one_k_point_ev": 1.752}, "mean_of_all_stacks": {"electron_barrier_ev": 0.046, "hole_barrier_ev": 3.114, "percent_with_a_gap": 100.0}, "partly_crystallised": false, "strongest_bragg_peak_of_the_cations": 0.286, "closest_pair_across_without_hydrogen": {"atoms": "S–O", "angstrom": 2.98}, "hydrogens_on_no_anion": 0, "oxygens_with_two_or_more_hydrogens": 1, "quench_ps": 13.8, "structure_from_learned_potential": {"lattice_angstrom": [[10.97, 0.0, 0.0], [-5.485, 9.5, 0.0], [0.0, 0.0, 26.145]], "sites_fractional": [["W", 0.1827, 0.6666, 0.0641], ["S", 0.8499, 0.3339, 0.0041], ["S", 0.8507, 0.3325, 0.1232], ["W", 0.3503, 0.0009, 0.0642], ["S", 0.016, 0.6664, 0.0046], ["S", 0.0159, 0.6669, 0.1239], ["W", 0.1835, 0.1667, 0.0639], ["S", 0.8503, 0.8325, 0.0043], ["S", 0.851, 0.8348, 0.124], ["W", 0.35, 0.5002, 0.0643], ["S", 0.0176, 0.1673, 0.0038], ["S", 0.0172, 0.1673, 0.1233], ["W", 0.5172, 0.8332, 0.0641], ["S", 0.1839, 0.5009, 0.0043], ["S", 0.1826, 0.5, 0.1235], ["W", 0.5167, 0.3328, 0.0642], ["S", 0.1835, 0.9999, 0.0044], ["S", 0.1834, 0.0012, 0.1237], ["W", 0.6834, 0.6681, 0.0647], ["S", 0.3507, 0.334, 0.0044], ["S", 0.3506, 0.3331, 0.1235], ["W", 0.8508, 0.9999, 0.0634], ["S", 0.5164, 0.6664, 0.0047], ["S", 0.5157, 0.6667, 0.1243], ["W", 0.6835, 0.1665, 0.0637], ["S", 0.35, 0.8334, 0.0047], ["S", 0.3504, 0.8339, 0.1239], ["W", 0.8501, 0.4998, 0.0644], ["S", 0.517, 0.167, 0.0042], ["S", 0.518, 0.1677, 0.1237], ["W", 0.0167, 0.8338, 0.0643], ["S", 0.6832, 0.5013, 0.0059], ["S", 0.6832, 0.5001, 0.1239], ["W", 0.0171, 0.3334, 0.0636], ["S", 0.6829, 0.9996, 0.0038], ["S", 0.6853, 0.0002, 0.1227], ["O", 0.1207, 0.8651, 0.2385], ["Nb", 0.249, 0.4505, 0.7808], ["O", 0.5572, 0.4878, 0.675], ["O", 0.6599, 0.5985, 0.844], ["Nb", 0.3695, 0.4048, 0.4784], ["O", 0.7319, 0.4303, 0.8984], ["O", 0.7572, 0.1224, 0.7569], ["O", 0.6424, 0.8505, 0.4746], ["O", 0.2149, 0.7533, 0.6767], ["Nb", 0.0296, 0.6797, 0.2792], ["Nb", 0.6076, 0.6967, 0.6685], ["O", 0.717, 0.9326, 0.6659], ["O", 0.8344, 0.2903, 0.3922], ["Nb", 0.5652, 0.849, 0.3999], ["Ta", 0.0683, 0.6286, 0.6338], ["O", 0.8266, 0.1171, 0.4701], ["O", 0.4367, 0.4688, 0.7636], ["Ta", 0.1794, 0.2034, 0.3879], ["O", 0.8254, 0.2103, 0.2852], ["O", 0.9559, 0.0407, 0.7792], ["O", 0.1352, 0.6225, 0.2367], ["Nb", 0.695, 0.0827, 0.6864], ["O", 0.3698, 0.3209, 0.5406], ["O", 0.8968, 0.9201, 0.5262], ["O", 0.7189, 0.8652, 0.8282], ["O", 0.3247, 0.2447, 0.4391], ["O", 0.029, 0.2181, 0.3538], ["O", 0.2509, 0.4192, 0.4196], ["Ta", 0.6174, 0.1023, 0.2922], ["O", 0.7102, 0.9791, 0.5651], ["O", 0.696, 0.5243, 0.356], ["O", 0.1296, 0.8042, 0.3302], ["Ta", 0.3704, 0.7911, 0.7309], ["O", 0.7646, 0.9192, 0.3895], ["Nb", 0.8269, 0.2921, 0.4648], ["Nb", 0.248, 0.891, 0.5674], ["O", 0.0566, 0.7729, 0.6017], ["O", 0.6181, 0.268, 0.3131], ["O", 0.1289, 0.4733, 0.6324], ["Nb", 0.5563, 0.3573, 0.7304], ["O", 0.0068, 0.4189, 0.4877], ["O", 0.5013, 0.9749, 0.6937], ["O", 0.2451, 0.3888, 0.2203], ["O", 0.3003, 0.9032, 0.7572], ["O", 0.2315, 0.5917, 0.7521], ["O", 0.1395, 0.4893, 0.337], ["O", 0.1551, 0.3103, 0.7251], ["O", 0.4981, 0.5866, 0.5974], ["O", 0.7235, 0.5187, 0.7579], ["O", 0.191, 0.6678, 0.567], ["O", 0.5996, 0.971, 0.3398], ["O", 0.7505, 0.3855, 0.2238], ["Nb", 0.0942, 0.2773, 0.6429], ["O", 0.0752, 0.3303, 0.8148], ["O", 0.1899, 0.0672, 0.3493], ["O", 0.0384, 0.0769, 0.4353], ["O", 0.5523, 0.4535, 0.2518], ["O", 0.6187, 0.3831, 0.593], ["O", 0.3604, 0.7375, 0.3758], ["O", 0.6583, 0.7136, 0.7365], ["O", 0.3086, 0.0178, 0.6238], ["O", 0.5618, 0.5138, 0.4696], ["O", 0.7289, 0.1874, 0.6226], ["O", 0.375, 0.566, 0.836], ["O", 0.9222, 0.4569, 0.5794], ["O", 0.4503, 0.7128, 0.6778], ["Ta", 0.7168, 0.4544, 0.8267], ["O", 0.8829, 0.4436, 0.8136], ["O", 0.9258, 0.2167, 0.6856], ["Ta", 0.6023, 0.996, 0.509], ["Nb", 0.7659, 0.3736, 0.6241], ["O", 0.5573, 0.2943, 0.803], ["O", 0.4353, 0.9197, 0.5445], ["Nb", 0.3511, 0.3646, 0.2632], ["Nb", 0.9609, 0.194, 0.7612], ["O", 0.3093, 0.3512, 0.3357], ["O", 0.4923, 0.7932, 0.7812], ["O", 0.2032, 0.9585, 0.5168], ["Nb", 0.8428, 0.9369, 0.5921], ["Nb", 0.7192, 0.5673, 0.4248], ["O", 0.8933, 0.5256, 0.6689], ["O", 0.4068, 0.0044, 0.2877], ["O", 0.2866, 0.1666, 0.2558], ["O", 0.6556, 0.2891, 0.6939], ["O", 0.2815, 0.3105, 0.6396], ["O", 0.8495, 0.6558, 0.2658], ["O", 0.3763, 0.1921, 0.7189], ["Nb", 0.4557, 0.4088, 0.6051], ["Ta", 0.7099, 0.4603, 0.2838], ["O", 0.2856, 0.5042, 0.5145], ["Nb", 0.9521, 0.3314, 0.3355], ["Nb", 0.2688, 0.9982, 0.6978], ["Nb", 0.5556, 0.6511, 0.8022], ["Nb", 0.123, 0.4728, 0.5481], ["Nb", 0.331, 0.5597, 0.3627], ["O", 0.0671, 0.2872, 0.5694], ["O", 0.6068, 0.0429, 0.223], ["Ta", 0.8545, 0.9406, 0.454], ["O", 0.842, 0.7557, 0.4394], ["O", 0.0966, 0.9534, 0.7024], ["O", 0.7842, 0.4562, 0.4516], ["O", 0.5238, 0.6493, 0.3925], ["Ta", 0.234, 0.9907, 0.2894], ["O", 0.9107, 0.4878, 0.3091], ["O", 0.0023, 0.0777, 0.6253], ["O", 0.5225, 0.9678, 0.4405], ["O", 0.4016, 0.5839, 0.2902], ["O", 0.7684, 0.7584, 0.6218], ["O", 0.6677, 0.1983, 0.5088], ["H", 0.351, 0.6125, 0.2673], ["H", 0.8172, 0.3529, 0.2229], ["H", 0.1826, 0.6731, 0.2062], ["H", 0.5166, 0.9881, 0.2068], ["H", 0.7178, 0.468, 0.9298], ["H", 0.687, 0.925, 0.8127], ["H", 0.8158, 0.9051, 0.8148], ["H", 0.9354, 0.43, 0.8403]]}, "structure_after_r2scan": {"lattice_angstrom": [[10.97, 0.0, 0.0], [-5.485, 9.5, 0.0], [0.0, 0.0, 26.145]], "sites_fractional": [["W", 0.2291, 0.7014, 0.0641], ["S", 0.8962, 0.3681, 0.0043], ["S", 0.8969, 0.3673, 0.1242], ["W", 0.3962, 0.0353, 0.0643], ["S", 0.0622, 0.7012, 0.0044], ["S", 0.0624, 0.7013, 0.1244], ["W", 0.2296, 0.2016, 0.0644], ["S", 0.8964, 0.8678, 0.0042], ["S", 0.8968, 0.8693, 0.1247], ["W", 0.3965, 0.5352, 0.0647], ["S", 0.0638, 0.202, 0.004], ["S", 0.0626, 0.201, 0.1243], ["W", 0.5632, 0.8683, 0.0643], ["S", 0.2301, 0.535, 0.0043], ["S", 0.229, 0.5352, 0.1241], ["W", 0.5626, 0.3677, 0.0646], ["S", 0.2293, 0.0348, 0.0044], ["S", 0.2296, 0.0351, 0.1245], ["W", 0.7296, 0.703, 0.0648], ["S", 0.3965, 0.3686, 0.0045], ["S", 0.3967, 0.3678, 0.1245], ["W", 0.897, 0.035, 0.0638], ["S", 0.5628, 0.7015, 0.0044], ["S", 0.5628, 0.7021, 0.1249], ["W", 0.7293, 0.2011, 0.0642], ["S", 0.3963, 0.8684, 0.0043], ["S", 0.3959, 0.8682, 0.1242], ["W", 0.8964, 0.5346, 0.0647], ["S", 0.5628, 0.2015, 0.0042], ["S", 0.5627, 0.2014, 0.1244], ["W", 0.0628, 0.8682, 0.0645], ["S", 0.7297, 0.5363, 0.0058], ["S", 0.7295, 0.5357, 0.1245], ["W", 0.0632, 0.3679, 0.0642], ["S", 0.7295, 0.0347, 0.004], ["S", 0.7314, 0.0349, 0.1237], ["O", 0.1101, 0.8626, 0.2388], ["Nb", 0.2332, 0.436, 0.7818], ["O", 0.5388, 0.4731, 0.6752], ["O", 0.6435, 0.5806, 0.8429], ["Nb", 0.3546, 0.3874, 0.4787], ["O", 0.7163, 0.4185, 0.8978], ["O", 0.7327, 0.1059, 0.7561], ["O", 0.6314, 0.8439, 0.4738], ["O", 0.1998, 0.7424, 0.6763], ["Nb", 0.0302, 0.6769, 0.2773], ["Nb", 0.5894, 0.6825, 0.6679], ["O", 0.6973, 0.9188, 0.6658], ["O", 0.8195, 0.2819, 0.3921], ["Nb", 0.5568, 0.8423, 0.3993], ["Ta", 0.0517, 0.615, 0.6341], ["O", 0.811, 0.1106, 0.4707], ["O", 0.4197, 0.4529, 0.7629], ["Ta", 0.1665, 0.1969, 0.3871], ["O", 0.8165, 0.2029, 0.2856], ["O", 0.9385, 0.037, 0.7754], ["O", 0.1547, 0.6314, 0.2411], ["Nb", 0.6725, 0.0676, 0.6856], ["O", 0.3563, 0.3053, 0.5414], ["O", 0.8856, 0.9143, 0.5267], ["O", 0.7057, 0.851, 0.8268], ["O", 0.3112, 0.2304, 0.4388], ["O", 0.0188, 0.2154, 0.3545], ["O", 0.2411, 0.4102, 0.4207], ["Ta", 0.6061, 0.0956, 0.2917], ["O", 0.6929, 0.9664, 0.5649], ["O", 0.6914, 0.521, 0.3549], ["O", 0.1242, 0.7967, 0.3294], ["Ta", 0.3524, 0.7744, 0.7322], ["O", 0.7572, 0.9169, 0.3891], ["Nb", 0.8098, 0.2863, 0.4647], ["Nb", 0.2325, 0.8772, 0.5674], ["O", 0.0391, 0.7575, 0.6012], ["O", 0.614, 0.2644, 0.3124], ["O", 0.1161, 0.4637, 0.6325], ["Nb", 0.5361, 0.3426, 0.7306], ["O", 0.9902, 0.4099, 0.4875], ["O", 0.4793, 0.9601, 0.6936], ["O", 0.234, 0.3826, 0.2208], ["O", 0.2821, 0.8863, 0.7584], ["O", 0.2139, 0.5782, 0.7538], ["O", 0.1308, 0.4832, 0.3391], ["O", 0.1334, 0.301, 0.7248], ["O", 0.4763, 0.5702, 0.5979], ["O", 0.7079, 0.5017, 0.7582], ["O", 0.1751, 0.6542, 0.5669], ["O", 0.5875, 0.9625, 0.3391], ["O", 0.7415, 0.3792, 0.2226], ["Nb", 0.0744, 0.2654, 0.6446], ["O", 0.0623, 0.3176, 0.8161], ["O", 0.1695, 0.0572, 0.3484], ["O", 0.0266, 0.0751, 0.4364], ["O", 0.5457, 0.4532, 0.253], ["O", 0.6041, 0.3745, 0.5933], ["O", 0.3509, 0.7293, 0.378], ["O", 0.6411, 0.697, 0.736], ["O", 0.2916, 0.0034, 0.6238], ["O", 0.5452, 0.5023, 0.4683], ["O", 0.7062, 0.1716, 0.6215], ["O", 0.3625, 0.5526, 0.8359], ["O", 0.9051, 0.4432, 0.5796], ["O", 0.4334, 0.6992, 0.6785], ["Ta", 0.6998, 0.434, 0.8261], ["O", 0.8586, 0.4075, 0.8122], ["O", 0.9038, 0.212, 0.6858], ["Ta", 0.5884, 0.9891, 0.5078], ["Nb", 0.7484, 0.3597, 0.6241], ["O", 0.5374, 0.2777, 0.8032], ["O", 0.4205, 0.9087, 0.5431], ["Nb", 0.3438, 0.3639, 0.2634], ["Nb", 0.9378, 0.1891, 0.7616], ["O", 0.3011, 0.3459, 0.3366], ["O", 0.4775, 0.7797, 0.7812], ["O", 0.188, 0.9474, 0.5178], ["Nb", 0.8256, 0.9258, 0.5916], ["Nb", 0.7051, 0.563, 0.4235], ["O", 0.8772, 0.5111, 0.6692], ["O", 0.3973, 0.0015, 0.2882], ["O", 0.281, 0.1662, 0.2571], ["O", 0.6367, 0.2762, 0.6932], ["O", 0.2619, 0.2972, 0.6405], ["O", 0.8474, 0.6495, 0.2643], ["O", 0.3592, 0.1762, 0.7188], ["Nb", 0.4365, 0.3933, 0.6058], ["Ta", 0.7048, 0.4574, 0.2823], ["O", 0.2678, 0.4846, 0.5159], ["Nb", 0.9383, 0.3266, 0.3353], ["Nb", 0.2527, 0.9804, 0.698], ["Nb", 0.5417, 0.6363, 0.8022], ["Nb", 0.1068, 0.4597, 0.5482], ["Nb", 0.319, 0.5512, 0.3635], ["O", 0.044, 0.2741, 0.5708], ["O", 0.5994, 0.0425, 0.2224], ["Ta", 0.8433, 0.9359, 0.454], ["O", 0.829, 0.7504, 0.4394], ["O", 0.0806, 0.9352, 0.7025], ["O", 0.7691, 0.4507, 0.4507], ["O", 0.5186, 0.6443, 0.3915], ["Ta", 0.2243, 0.9884, 0.289], ["O", 0.9056, 0.4824, 0.3082], ["O", 0.9809, 0.0668, 0.6276], ["O", 0.511, 0.9611, 0.4397], ["O", 0.3873, 0.5781, 0.2904], ["O", 0.7472, 0.7451, 0.6199], ["O", 0.65, 0.1906, 0.5082], ["H", 0.3342, 0.6072, 0.2687], ["H", 0.7932, 0.33, 0.2193], ["H", 0.1631, 0.619, 0.2049], ["H", 0.5117, 0.9803, 0.2054], ["H", 0.7189, 0.4665, 0.9291], ["H", 0.6705, 0.909, 0.8119], ["H", 0.8013, 0.8921, 0.8126], ["H", 0.918, 0.4114, 0.84]]}, "definitions": "The barrier for holes is the channel's valence edge less the insulator's, and that for electrons is the insulator's conduction edge less the channel's. By our own rule, the glass's valence edge passes over one filled level for every 20 anions, which in oxides usually puts it 0.2 to 0.7 eV under the highest, and with nitrogen can put it further. Its conduction edge passes over up to as many empty levels that are spread over fewer than ten atoms.", "run_times": ["r²SCAN and HSE06 on the channel in our DFT code, 2 runs (3 to 12 atoms): 22 to 28 s each on 16 vCPUs (AMD EPYC, Intel Xeon).", "melt, quench and vibrations of the glass with PET-MAD, 6 runs (105 atoms): 2,056 to 2,418 s each on 4 vCPUs (AMD EPYC).", "r²SCAN relaxation of the glass in our DFT code, 6 runs (105 atoms): 276 to 615 s each on 16 vCPUs (AMD EPYC, Intel Xeon).", "levels of the glass in our DFT code, once with HSE06 and twice with dielectric-dependent PBE0, 6 runs (105 atoms): 325 to 649 s each on 16 vCPUs (AMD EPYC, Intel Xeon).", "melt and quench of the film with PET-MAD, 16 runs (117 atoms): 843 to 2,628 s each on 4 vCPUs (AMD EPYC, Intel Xeon).", "relaxation of the sheet on the film with PET-MAD and D3, 16 runs (153 atoms): 377 to 620 s each on 4 vCPUs (AMD EPYC).", "r²SCAN+rVV10 relaxation of the stack in our DFT code, 16 runs (153 atoms): 57 to 118 s each on 16 vCPUs (AMD EPYC)."]}